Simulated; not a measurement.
{"film": "amorphous In–Ga–Zn oxide (In:Ga:Zn = 1:3:6)", "defect": "one H in an oxygen vacancy", "series": "Single H atoms in oxygen vacancies in amorphous In–Ga–Zn oxide (In:Ga:Zn = 1:3:6), from site to site", "method": "Plane-wave PAW DFT in our DFT code, at the one k-point (¼, ¼, ¼) and at the film's own fixed lattice. r²SCAN found the structures, with the middle of a smooth cutoff at 330 eV in the searches and then at 540 eV. HSE06, DD-PBE0 and HISS are single points at those structures, at 510 eV. DD-PBE0 has 1/ε∞ = 0.288 of exact exchange, by the film's calculated ε∞, and HISS is a double range-separated hybrid. An even number of electrons was relaxed without spin, and then tested for a lower magnetic state in r²SCAN, but in the hybrids only at saddles with a narrow gap. \"HSE06, relaxed\" is no single point, but has each structure converged again in HSE06. At each charge DFT relaxed starting structures about the site, and for a full shell that stayed there a learned potential proposed more. The lowest form at the site was taken, which needn't be the lowest in the cell. Where hops were searched, it then settled, step by step, into any lower minimum that it reaches with its electrons kept, either over less than 0.2 eV or, if that minimum is no hop away, by a way no higher than its lowest hop. Values are for the settled form unless they say otherwise. Only forms with the H on metal were searched, and a hydroxyl beside trapped electrons may lie lower. Further electrons count as the defect's if a metal within 4.2 Å of the H has a good share of them, so their trap may be a new bond beside it. Some starts at −1 moved metals or an O by 1 to 3 Å to make room for one, and how fast such a form arises is unknown. The learned potential followed up only the first round of those starts, and only where that gave a new or lower form. A formation energy has the Fermi level at the conduction edge, counts O from ½O₂ and H from ½H₂ at rest, and has Kumagai and Oba's correction for a charge's images. A level (q/q′) is the Fermi level at which those charges tie. Levels are counted from the same method's conduction edge in the perfect cell, with its atoms at rest, so a negative one is in the gap and a positive one in the band. That edge is at Γ, from a 2×2×2 mesh. Electrons that spread over more than a quarter of the atoms are the band's, and give no value. Atoms' shares and charges, lengths and harmonic wavenumbers are r²SCAN's. A free energy adds the ideal gas and three modes for each atom that comes or goes, and no other change in the film's vibrations or edges. To see whether the glass itself had relaxed, each full shell's form was undone, with any missing O put back in the best of up to 25 holes. A form one hop away wasn't, and may include such a gain. It's the end of one of the lowest few hops, and others may end lower. In, Ga and Zn count as bonded to O within 2.65, 2.35 and 2.5 Å, and to H within 2.45, 2.2 and 2.25. A bond to O is broken or made if it passes that by 0.15 Å on both sides. Coordinates are in Å from the O, the vacant site, the H or the middle of two H.", "film's_making": "The film is modelled by 8 cubic, periodic and stoichiometric cells of 154 atoms, with no surface and no hydrogen of their own. A learned potential cooled each from a melt, at 10 K/ps from 1,900 to 700 K, at no pressure. r²SCAN relaxed the cells to zero pressure, though a cube keeps a shear stress of about 1 GPa, and aged them: it put a vacancy (neutral, and +2) or a proton at each O, or a hydride beside each metal atom, relaxed, undid that and relaxed again, and kept any form that was over 0.04 eV lower with no O–O or metal–metal bond. A wider search can still find lower ones. A sputtered or ALD film isn't made so, and its structure may differ.", "known_errors": "At 34 sites r²SCAN's search was repeated with twice the effort and another seed. Of their 60 forms, 49 kept their energy within 0.05 eV. Seven came out lower, by up to 0.4 eV (about 30% of r²SCAN's gap), and four higher, by up to 0.75. Forms in five compositions were relaxed again in cells eight times as large, in r²SCAN at the lower cutoff and with no new search. Some bare vacancies then gave their electrons to the band, and fell by 0.4 to 1.5 eV (30% of r²SCAN's gap or more), so the small cell can hold forms that a film wouldn't. They were all three neutral ones whose filled level lay within 0.3 eV of the conduction edge, three of 13 from there to 0.7, and seven of nine at +1 within 0.6, but none of 13 deeper forms. With electrons kept at the defect, 39 levels moved by 0.05 eV (root mean square; 4% of that gap), and 81 formation energies by 0.06, but 20 others, in which more than five atoms move over 0.5 Å, by 0.18 (15%). At the same structures, 16 r²SCAN levels differed in VASP by 0.04 eV, and 40 formation energies by 0.07 (root mean squares; 3 and 5% of the gap). From each method's conduction edge, 29 levels lay on average 0.57 eV higher in r²SCAN than in the RPA with G₀W₀'s edge, and 0.40 higher in HSE06 (19 and 14% of G₀W₀'s gap). DD-PBE0's and HISS's differed from the RPA's by 2 and 5% of it (root mean squares), though their gaps are 17% wider. Those tests were made before starts that rearrange the film were added at −1. With about twice the starts, that form's energy then stayed within 0.05 eV at 11 of 16 sites, fell at two, by up to 0.7 eV (about half of r²SCAN's gap), and rose at three, by up to 0.5. In cells eight times as large, 20 forms with two electrons trapped beside one H were relaxed again too. Five of the nine whose filled level lay over r²SCAN's conduction edge or within 0.3 eV of it gave them to the band, but none of 11 deeper ones. With their electrons kept, their levels moved by 0.05 eV (root mean square; 3% of r²SCAN's gap). ", "lab_check": "We found no measured thermodynamic level or formation energy of this defect in an amorphous film, so those and their trends with composition are unchecked. In crystalline ZnO, r²SCAN makes H on an O site a shallow donor, as is observed. Five of hydrogen's harmonic wavenumbers in crystalline ZnO and In₂O₃ were 5.3% from measured ones in r²SCAN (root mean square, with the stretches' anharmonicity taken out), which just misses our bar of 5%. This defect's two were 8% low and 5% high. HSE06's gap of amorphous InGaZnO₄ is 21% under measured ones, and DD-PBE0's and HISS's are 8 to 9% over.", "cell": {"atoms": "In7 Ga21 Zn42 O84", "side_Å": 12.53, "film's_density_g/cm³": 5.44}, "site": "cell 1, site 88 (Ga2Zn), an O that was chosen at random, apart from its cell's others", "that_O_in_the_perfect_film": {"its_metals_(and_how_many_O_each_has)": "Ga at 1.82 Å (4 O), Ga at 1.90 Å (5 O), Zn at 2.02 Å (5 O)", "Bader_charge_e": -1.33, "electron's_potential_energy_over_the_mean_at_O_eV": 0.18, "atoms_within_3.5_Å_xyz": "O 0.00 0.00 0.00; Ga 0.20 -1.09 1.44; Ga -0.08 -0.14 -1.89; Zn -0.14 2.01 0.09; O 0.30 1.74 -1.91; O -1.39 -1.42 -2.01; O 1.74 -0.31 2.22; O -1.48 -0.92 2.27; O -2.07 2.00 0.99; Zn 2.53 1.18 1.24; O 1.55 -0.75 -2.55; Ga -2.70 0.34 1.53; O 1.31 2.75 1.14; O 0.87 -2.77 1.76; O 3.15 1.07 -0.71"}, "cell's_gap_eV": {"r²SCAN": 1.19, "HSE06": 2.36, "DD-PBE0": 3.43, "HISS": 3.23, "HSE06, relaxed": 2.4}, "calculated_static_permittivity_in_the_correction": 11.7, "charges": [{"charge": "+1", "starting_structures": "25", "hydrogen_is": "H on metal", "hydrogen": [{"nearest_O_Å": 2.496, "its_metals": "Ga at 1.55 Å (3 O)", "Bader_charge_e": -0.41}], "from_the_chosen_site_Å": 0.68, "film's_change": {"furthest_move": "O by 0.43 Å"}, "atoms_within_3.5_Å_xyz": "H 0.00 0.00 0.00; Ga 0.11 -0.52 1.46; Ga -0.24 0.61 -2.22; O -1.53 -0.64 -1.87; O 0.28 2.21 -1.47; O 1.59 0.36 2.25; O -1.56 -0.23 2.31; O 1.42 -0.14 -2.52; Zn -0.29 2.91 0.22; O 0.75 -2.15 1.96; Zn -0.91 -2.38 -1.88; Zn 2.45 1.85 1.38; Ga -2.82 1.00 1.63", "H's_wavenumbers_cm⁻¹": [1969, 604, 502], "formation_energy_eV": {"r²SCAN": 3.01, "HSE06": 3.07, "DD-PBE0": 3.53, "HISS": 3.52, "HSE06, relaxed": 3.1}, "of_which_the_images'_correction_in_r²SCAN_eV": 0.12, "to_add_for_a_free_energy_eV": {"for its O, against 0.2 bar of O₂": {"100 °C": -0.39}, "for its H, against 0.05 bar of H₂": {"100 °C": 0.3}, "note": "Those two gases can't be in equilibrium together. In H₂, water sets a far lower potential for O, which wasn't calculated."}}, {"charge": "0", "starting_structures": "12, of which 4 gave electrons to the conduction band", "hydrogen_is": "H on metal", "hydrogen": [{"nearest_O_Å": 2.606, "its_metals": "Ga at 1.73 Å (3 O), Zn at 1.73 Å (4 O)", "Bader_charge_e": -0.43}], "trapped_electrons": {"of_the_highest_filled_level": "Zn with 2 O has 21% (and gains 0.26 e), Ga with 3 O has 18% (and gains 0.51 e)", "closest_of_those_metals": "Zn–Ga at 2.61 Å, against 4.14 in the perfect film"}, "from_the_chosen_site_Å": 0.56, "film's_change": {"furthest_move": "Zn by 1.52 Å", "move_over_0.5_Å": "2 Zn, 1 O and 1 Ga", "bonds_broken": "2 Zn–O", "bonds_made": "1 Zn–O"}, "trapped_electrons'_Kohn–Sham_level_eV": {"r²SCAN": -0.14, "HSE06": -0.85, "DD-PBE0": -1.83, "HISS": -1.46, "HSE06, relaxed": -0.88}, "formation_energy_eV": {"r²SCAN": 4.43, "HSE06": 4.35, "DD-PBE0": 4.39, "HISS": 4.6, "HSE06, relaxed": 4.34}}, {"charge": "−1", "starting_structures": "114, of which 57 trapped their charge elsewhere in the film, 5 went to another place or bonding and 1 gave electrons to the conduction band", "hydrogen_is": "H on metal", "hydrogen": [{"nearest_O_Å": 2.427, "its_metals": "Ga at 1.54 Å (3 O)", "Bader_charge_e": -0.38}], "trapped_electrons": {"of_the_highest_filled_level": "Ga with 3 O has 19% (and gains 0.61 e), Ga with 3 O has 18% (and gains 0.65 e)", "closest_of_those_metals": "Ga–Ga at 2.44 Å, against 3.18 in the perfect film"}, "from_the_chosen_site_Å": 0.73, "film's_change": {"furthest_move": "O by 2.63 Å", "move_over_0.5_Å": "3 O, 1 Zn and 1 Ga", "bonds_broken": "1 In–O, 3 Ga–O and 2 Zn–O", "bonds_made": "3 In–O, 1 Ga–O and 4 Zn–O"}, "atoms_within_3.5_Å_xyz": "H 0.00 0.00 0.00; Ga 0.05 -0.52 1.44; O -1.48 -0.64 -1.82; Ga -0.15 0.54 -2.39; O 0.25 2.12 -1.47; O 1.54 0.36 2.26; O -1.67 -0.22 2.24; Zn -0.37 2.91 0.17; O 0.68 -2.15 1.98; Zn -0.72 -2.37 -1.97; Zn 2.40 1.92 1.51", "H's_wavenumbers_cm⁻¹": [2040, 594, 478], "trapped_electrons'_Kohn–Sham_level_eV": {"r²SCAN": -0.9, "HSE06": -1.67, "DD-PBE0": -2.65, "HISS": -2.3, "HSE06, relaxed": -1.65}, "formation_energy_eV": {"r²SCAN": 4.14, "HSE06": 3.81, "DD-PBE0": 3.41, "HISS": 3.75, "HSE06, relaxed": 3.78}, "of_which_the_images'_correction_in_r²SCAN_eV": 0.11, "to_add_for_a_free_energy_eV": {"for its O, against 0.2 bar of O₂": {"100 °C": -0.39}, "for its H, against 0.05 bar of H₂": {"100 °C": 0.3}, "note": "Those two gases can't be in equilibrium together. In H₂, water sets a far lower potential for O, which wasn't calculated."}}], "level_(+1/−1)_from_the_conduction_edge_eV": {"r²SCAN": 0.57, "HSE06": 0.37, "DD-PBE0": -0.06, "HISS": 0.11, "HSE06, relaxed": 0.34}, "stable_charge_at_the_conduction_edge,_before_any_hop": {"r²SCAN": "+1", "HSE06": "+1", "DD-PBE0": "−1", "HISS": "+1", "HSE06, relaxed": "+1"}, "those_methods_agree_on_it": false, "formation_energy_of_this_site's_vacancy_with_no_H,_before_any_settling_elsewhere,_by_charge_eV": {"+2": {"r²SCAN": 3.7, "HSE06": 3.99, "DD-PBE0": 4.94, "HISS": 4.91, "HSE06, relaxed": 4.05}, "0": {"r²SCAN": 3.54, "HSE06": 3.36, "DD-PBE0": 3.41, "HISS": 3.64, "HSE06, relaxed": 3.35}}, "energy_of_filling_it_from_H₂,_for_each_H,_with_electrons_at_the_conduction_edge_eV": {"from charge 0 to +1": {"r²SCAN": -0.54, "HSE06": -0.29, "DD-PBE0": 0.12, "HISS": -0.11, "HSE06, relaxed": -0.26}, "from charge +2 to +1": {"r²SCAN": -0.69, "HSE06": -0.92, "DD-PBE0": -1.41, "HISS": -1.39, "HSE06, relaxed": -0.95}}, "notes": ["At charge 0, in r²SCAN, the highest filled level lies over the conduction edge or within 0.6 eV of it, so in a larger cell the band may take its electrons.", "At charge 0, the program warns of unconfirmed_state in HSE06, DD-PBE0, HISS and relaxed HSE06.", "At charge −1, a start whose charge was trapped further off, and so doesn't count as this defect's, lay 0.5 eV lower in the search.", "At charge −1, the film doesn't go back once the defect is undone, but in r²SCAN stays 0.07 eV over where it began."], "note_on_the_runs": "A run of rough relaxations has up to four, with the time of all and the steps of the longest.", "run_times": ["rough r²SCAN relaxations of a search, in our DFT code, 14 runs (154 atoms): 41 to 405 s each on 8 vCPUs (AMD EPYC, Intel Xeon).", "relaxations with a learned potential, and not DFT, 2 runs (154 atoms): 6 to 7 s each on one shared H100.", "rough r²SCAN relaxations of a search, in our DFT code, 62 runs (154 atoms): 111 to 2,100 s each on 4 vCPUs (AMD EPYC, AMD EPYC 9755, Intel Xeon).", "r²SCAN relaxation and single point, in our DFT code, 5 runs (154 atoms): 138 to 492 s each on 8 vCPUs (AMD EPYC, AMD EPYC 9755, Intel Xeon).", "single points in HSE06, DD-PBE0, HISS, with the search for lower states, in our DFT code (154 atoms): 1,461 s on 16 vCPUs (Intel Xeon).", "HSE06 relaxation and single point, in our DFT code (154 atoms): 922 s on 16 vCPUs (Intel Xeon).", "single points in HSE06, DD-PBE0, HISS, with the search for lower states, in our DFT code, 2 runs (154 atoms): 34 to 40 s each on one H200.", "HSE06 relaxation and single point, in our DFT code, 2 runs (154 atoms): 19 to 32 s each on one H200.", "r²SCAN force constants by finite differences, in our DFT code, 3 runs (154 atoms): 146 to 312 s each on 8 vCPUs (AMD EPYC, AMD EPYC 9755).", "single points in HSE06, DD-PBE0, HISS, with the search for lower states, in our DFT code, 2 runs (154 atoms): 36 to 171 s each on one H100.", "HSE06 relaxation and single point, in our DFT code, 2 runs (154 atoms): 24 to 76 s each on one H100.", "the molecule O₂ in each method, in our DFT code (2 atoms): 270 s on 8 vCPUs (AMD EPYC).", "the molecule H₂ in each method, in our DFT code (2 atoms): 46 s on one H200.", "rough r²SCAN relaxations of a search, in our DFT code (154 atoms): 11 s on one H200.", "r²SCAN relaxation and single point, in our DFT code (154 atoms): 17 s on one H200.", "single points in r²SCAN, HSE06, DD-PBE0, HISS, with the search for lower states, in our DFT code (154 atoms): 99 s on one H200.", "single points in HSE06, with the search for lower states, in our DFT code (154 atoms): 35 s on one H200."]}